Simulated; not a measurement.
{"formula": "Ni9Ge2S2", "space_group": "I-4m2", "property": "electron–phonon coupling and superconductivity", "method": {"name": "Harmonic phonons and their coupling to the electrons by linear response in r²SCAN, without spin–orbit coupling, and then the isotropic Eliashberg equations, with an assumed μ* of 0.13, the conventional value (arXiv:cond-mat/9604124), which we take at the phonons' root mean square energy", "program": "dft", "known_error": "In our tests on 39 superconductors it gave 0.3 to 5.5 times the measured transition temperature, and typically 1.3 times, on 20 its λ was typically 1.5 times the value inferred from experiment, and a few metals that hardly superconduct, or don't, got transitions of up to 12 K."}, "notes": ["The mesh of phonons stands for a supercell 18 Å wide. The electrons' smearing of 0.4 eV, with which the phonons were calculated, can hide a weak charge-density wave. For the sums over the Fermi surface, the phonons and their coupling were interpolated onto a much denser mesh.", "A transition temperature of zero means that none was found down to 0.1 K."], "caution": "Some of these results are doubtful; see the notes after them.", "structure": {"cell": {"a": 3.562, "c": 24.475}, "sites": [["Ni", "2a", 0, 0, 0], ["Ni", "4e", 0, 0, 0.1075], ["Ni", "4e", 0, 0, 0.2501], ["Ni", "4e", 0, 0, 0.3942], ["Ni", "4f", 0, 0.5, 0.1796], ["Ge", "4f", 0, 0.5, 0.6776], ["S", "4f", 0, 0.5, 0.0524]], "relaxed_in": "r²SCAN", "starting_structure": "a calculated one, made by putting other elements into a structure from the Materials Project or the Crystallography Open Database and relaxing it with the learned potential PET-OMat"}, "values": {"electron_phonon_coupling_lambda": 0.33, "lambda_by_the_element_that_moves": {"Ni": 0.23, "Ge": 0.04, "S": 0.05}, "three_lowest_branches_share_of_lambda_percent": 24, "most_strongly_coupled_share_of_the_zone_that_gives_half_of_lambda_percent": 44, "superconducting_temperature_K": 0.0, "superconducting_temperature_at_other_mu_star_K": {"0.10": 0.19, "0.16": 0}, "superconducting_temperature_anisotropic_K": 0.0, "sommerfeld_coefficient_with_phonon_enhancement_mJ_per_K2_per_mol_of_formula_units": 23, "states_of_both_spins_at_fermi_level_per_eV_per_atom": 0.57, "plasma_energy_eV": 2.7, "root_mean_square_fermi_speed_1e6_m_per_s": 0.25, "coupling_weighted_logarithmic_mean_phonon_energy_meV": 18, "coupling_weighted_root_mean_square_phonon_energy_meV": 22, "lambda_times_mean_square_phonon_energy_meV2": 170, "phonon_energy_below_which_half_of_lambda_lies_meV": 17, "highest_phonon_energy_meV": 50}, "ground_state": {"method": "r²SCAN", "program": "dft", "energy_above_hull_meV_per_atom": 15, "magnetic_order": "none"}, "notes_on_the_results": {"notes": ["With an eighth of the points on the mesh for the Fermi surface, λ comes out within 1%. The full mesh's density of states is within 3% of the converged one. The phonons' own mesh wasn't refined. The phonons were calculated directly at none of the wavevectors that would double the primitive cell, so an instability there could be missed."]}, "run_times": {"this_property": ["r²SCAN single point, 2 runs (13 atoms): 15 s (81 k-points) and 48 s (675 k-points) on 4 vCPUs (Intel Xeon).", "r²SCAN relaxation (13 atoms, 256 k-points, 3 steps): 13 s on 16 vCPUs (Intel Xeon).", "r²SCAN DFPT electron–phonon coupling with its ground state, Boltzmann resistivity and Eliashberg equations (13 atoms, 200 k-points, 25-point q-mesh, 5,400-point fine k- and q-mesh): 48 min on 60 vCPUs (Intel Xeon).", "Together these used 48 vCPU-hours."]}}